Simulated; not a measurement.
{"formula": "V4WPt5", "space_group": "P4/mmm", "property": "electric field gradients and quadrupole couplings", "method": {"name": "r²SCAN", "program": "dft", "known_error": "In our tests on 74 crystals, none a known magnet or with a U, 83 quadrupole couplings lay typically 10% from the measured ones, but small ones can be far off, and in four salts with nearly degenerate d orbitals Fe's Mössbauer splittings were mostly 1.6 to 3 times too large."}, "notes": ["Spin–orbit coupling is left out, which can move the gradients at and beside W and Pt. In our tests it moved some heavy elements' by next to nothing, and Bi's in Bi₂Se₃ by over half.", "The gradients are those of the magnetic state, whose order, uneven filling of the orbitals or slight distortion can give a site a gradient or an asymmetry that the structure's symmetry forbids."], "caution": "Some of these results are doubtful; see the notes after them.", "values": {"sites": null}, "structure": {"cell": {"a": 2.713, "c": 19.697}, "sites": [["V", "2g", 0, 0, 0.2049], ["V", "2g", 0, 0, 0.4017], ["W", "1a", 0, 0, 0], ["Pt", "1d", 0.5, 0.5, 0.5], ["Pt", "2h", 0.5, 0.5, 0.103], ["Pt", "2h", 0.5, 0.5, 0.3047]], "relaxed_in": "r²SCAN", "starting_structure": "a calculated one from the Alexandria database"}, "ground_state": {"method": "r²SCAN", "program": "dft", "energy_above_hull_meV_per_atom": 47, "magnetic_order": "antiferromagnetic"}, "notes_on_the_results": {"notes": ["The gradients are for atoms at rest. Vzz is the tensor's principal value of largest size, in 10²¹ V/m², and η its asymmetry. A site's number counts its element's sites in the structure's order. None is given as a value, since a gradient at Pt didn't settle.", "The gradient at Pt1 didn't settle, since its Vzz of about −1.49 changes by 0.68 on a coarser mesh of k-points.", "At Pt2, Vzz = −10.3 along c and η = 0. A coarser mesh of k-points changes it by 6%.", "The gradient at Pt3 didn't settle, since its Vzz of about −0.50 changes by 0.58 on a coarser mesh of k-points.", "By Löwdin's projections, Pt2's d orbitals hold 8.84 electrons, and dxy + dx²−y² − (dxz + dyz)/2 − dz² is −0.02, with z along the axis of Vzz. These counts move charge from anions to cations, so they compare only between sites with like neighbours, and to about 0.03 electron. A positive imbalance makes Vzz more positive, but uneven p orbitals, which aren't counted, often outweigh it.", "Vzz at other sites: V1 −0.25, V2 +2.65, W +4.97. Vzz at V1 is unsure, since it changes much with the k-points.", "At another element's site that isn't called unsure, a coarser mesh of k-points may change the gradient by up to a quarter, or by 0.04 × 10²¹ V/m² where it is small.", "The remaining notes are on the crystal's structure and ground state.", "Only some starts reach its moments, and DFT often gives such a metal moments that the real one lacks, so this one's may not be real."]}, "run_times": {"this_property": ["r²SCAN single point with electric field gradients, 2 runs (20 atoms, spin-polarised, 800 eV cutoff): 67 s (324 k-points) and 2.1 min (676 k-points) on 16 vCPUs (AMD EPYC).", "r²SCAN single point (20 atoms, 324 k-points, spin-polarised): 45 s on 16 vCPUs (AMD EPYC).", "Together these used 64 vCPU-minutes."]}}